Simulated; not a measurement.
{"film": "Ti5Si3", "face": "Ti₅Si₃(0001)", "precursor": "Ti(CH3CH(CH3)O)4", "co_reactants": ["SiH4", "H2"], "about": "A calculated cycle of thermal atomic layer deposition (ALD), in growth on one face of the film itself, so it says nothing of nucleation on another material. Its values are calculated, and use a measurement only where they say so. The precursor and the process may never have been tried, and volatility wasn't calculated. * marks an adsorbed species, (g) a gas and (s) a solid. Formulas show which atoms are joined, and no multiple bonds.", "caveat": "In rev-vdW-DF2's tests of this slab with Cl, CO and an adatom, a finer k-mesh than the energies' moved an energy of adsorption by up to 0.005 eV (0.2%), and more held layers by 0.08 eV (3.8%), where the percentages are of those energies' mean size. The moments lie in the slab's held underside, and the calculated crystal has none. They vary by a few μB a cell with the method and the k-mesh, at little cost in energy. r²SCAN+rVV10 would make the clean slab a stronger magnet, and 10 meV an atom lower than without spin, but that state isn't used.", "series": ["Thermal ALD on Ti₅Si₃(0001) with SiH4 and then H2, in which the metal's precursor changes", "Thermal ALD on Ti₅Si₃(0001) from Ti(CH3CH(CH3)O)4, in which the co-reactant changes", "Thermal ALD from Ti(CH3CH(CH3)O)4 and SiH4 and then H2, in which the film or its face changes"], "conditions": "Ti(CH3CH(CH3)O)4 at 10 Pa for 2 s, then SiH4 at 100 Pa for 10 s, then H2 at 100 Pa for 10 s, each followed by 5 s in vacuum.", "method": {"slab": "The slab was cut from the crystal at rev-vdW-DF2's lattice (a = 7.444, c = 5.105 Å), and is 7.7 Å thick, with its lowest 53% of atoms held and Si and Ti outermost. In rev-vdW-DF2 it had the lowest surface energy of 13 endings of 3 low-index faces that aren't polar, each in its smallest cell, at chemical potentials midway between those of the film's equilibria with its two neighbouring solids. It's a magnet in rev-vdW-DF2, with up to 0.3 μB on an atom, and the learned potentials that proposed its structures take no spin.", "dft": "Plane-wave PAW DFT in our DFT code. Each adsorbed fragment and each step was calculated alone on a slab about 11 to 14 Å wide. Learned potentials proposed poses and paths, and rev-vdW-DF2 gave the structures and the adsorbates' harmonic vibrations. r²SCAN+rVV10, optB88-vdW and RPBE are single points on those. optB88-vdW is close kin to rev-vdW-DF2, so their agreement shows little. RPBE has no dispersion, and can leave a molecule unbound on those structures, which acts as a false barrier to its landing, so its kinetics means little for bulky precursors. r²SCAN+rVV10 would make this slab a magnet, so for states with a moment it ran without spin, and rev-vdW-DF2's change with spin was added. ", "network": "The steps were listed by rule: the loss of each ligand, the scissions of small fragments, chosen transfers of H and of ligands, and the ways to volatile products. A step outside that list may be faster. A metal complex or silane that any of our cycles doses is taken only in the pose in which it lands, even where a step makes it on the face. Some have a form that is lower by 0.2 to about 2 eV, so such a step can be far too slow. A larger ligand breaks down only by the one or two routes that a rough search with the learned potential PET-MAD found easiest, and takes H in one order. That choice matters: for one Ru precursor, adding other cycles' carbon fragments cut the growth 7 to 600 times, and the precursor's own deposition thousands of times.", "rates": "Harmonic transition-state theory, on the adsorbates' own modes less a saddle's lowest, with those under 50 cm⁻¹ raised to that, and ideal gases with their full entropy. There's no tunnelling, and equivalent paths count once. Diffusion and a molecule's landing in its adsorbed state are assumed to have no barrier. An atom joins or leaves a solid, with no barrier, as a bare adatom. On a flat face a lone one usually lies well above the solid, so the last ligand may leave more easily at a real step or island. A metal atom can also do so with one of the face's O, as at a kink, and in a further run with one halogen. Either can give etching, which may or may not be real. Where DFT's layers of a compound film's own elements, or of Al or Zn, gather into islands, atoms also pass straight between those and the solids, which can speed etching as well as growth, though a step's values are a lone adatom's. Other atoms first have to leave theirs.", "simulation": "Our own mean-field rate equations, with 15 sites a nm² and nothing fitted to measurements, ran from the clean face for up to 100 cycles. Residues can go on building up for thousands, so even a growth that isn't marked as still changing may later fall, or stop. By-products never return, one with a metal, Si or B but no C or H leaves no faster than its vapour pressure in that functional allows (where it isn't also a reactant, and the calculated solids and 100 Pa of O2 can make it up; RPBE's is often many powers of ten above the others', and can give false etching), and the face keeps its structure. In a cycle, residues stay on top and block the face, and a solid that their chemical potentials favour is only noted. The precursor was also run by itself, on the steps that all its cycles on this face share, and once more with its metal's carbides, nitrides, oxides and phosphides free to grow and one atomic layer of the film within reach. Any carbon of its own can also become graphite, with no barrier, in a third such run, and in no other. In those three its own O, and its N except on a nitride, are crowded as its other fragments are. No other solid has a surface of its own, so the model can miss the growth of an oxide that ends a real window. The cycles ended sooner only where they repeated exactly, or were very slow to integrate. Any others are marked as still changing if their deposit varied by over 5% plus 0.005 atoms a nm² in the last 30, unless they swing. A swing's mean can depend on the time steps. The metal and each calculated compound of the film's two elements can grow, with no barrier to nucleation or to mixing, though a bare metal atom reaches a compound only through its pure solid, and one atomic layer of the earlier film can react in each cycle, or in the whole of a reactant's run by itself. Many windows rest on that depth. Si or B that nothing takes up stays adsorbed, so its dose limits itself by assumption. Bare foreign adatoms that are under 1e-20 a site name no solid, unless the face also holds islands of them, or bare carbon chains.", "crowding": "A fragment's binding weakens as in DFT's layers of it, or of one with the same two or more atoms other than H, and steeply beyond the densest, which a small cell can make too sharp for a large ligand. Any other, and NH3, is raised by the layer's spreading pressure times its van der Waals footprint, and if it's volatile by at most its binding. Any attraction in DFT's layers is left out, unless single atoms gather into islands. A gas with a calculated vapour pressure counts as volatile above 1e-4 Pa, a sharp switch that can itself start or stop the growth. Only this cycle's own layers lend their curves, so another cycle on this face may crowd the same fragment differently. A molecule that may lie on top of the layer takes almost no room, so one that evaporates slowly can pile up past a layer. A metal complex's saddle is raised as its reactants are, and any other by the mean of its two sides. There are no hydrogen bonds between unlike species, so NH3 and H2O are hindered too much. In 5678 of our rev-vdW-DF2 calculations of a fragment or a saddle in a layer of another, made after this rule was chosen, the mean rise was 0.52 eV, and 0.80 eV by this rule, whose mean error was 0.50 eV (77% of the rises' mean size). 40% of those layers were of O, CO, Cl or F, and 75% on pure metals. A full layer can jam, since a step's products need their whole size in it, which can give a false lack of growth. Growth can be very sensitive to those sizes: making one residue 7% smaller cut one cycle's a hundredfold, and giving fragments that differ only in H their own sizes, in place of one, moved some onsets by over 200 K, in several functionals alike. The model also assumes that H crowds only H, that bare metal atoms crowd only each other, that a co-reactant's own O, N, halogen, Si, B, Al or Zn species crowd only each other (but for O beside a halide or oxide precursor), and that all the rest crowd each other. In DFT's layers those groups do crowd each other. The assumption stands in for a real layer's defects and for reactions on top of it, so the groups' amounts can add up to more than a real face holds. One further run has a single group. Where a layer was calculated in two cells, and its lone fragment binds more strongly in the wider one than in the narrower, that gain is left out, as is any smaller repulsion."}, "checks_against_measurements": ["This model missed our pass mark against published processes (70% of each outcome right, and temperatures within 50 K, better than guessing their median and 75% in order). So did an earlier version, whose cases guided its changes. It ran at its own doses, on flat faces, and is fitted to no case, but wasn't built blind to any. Growth counted, self-limited or not, at any temperature that the paper tried, unless one foreign solid stayed favoured. The figures are rev-vdW-DF2's. Its new cases are too few for a pass. Of 6 processes that grew the metal, it grew it in 3, but all of those are just old cases with one more dose. In 6 that grew an oxide or a nitride, it grew no metal, but nothing else either. For 7 precursors, its temperatures of decomposition were a mean 219 K from the published ones (42% of the absolute temperature; +162 K with its sign), or 120 K (23%; +40 K) if their carbon can become graphite, against 85 K for guessing their median. Many of the published ones are only upper bounds, and one is disputed. On the old cases, which are no test of the changes, it grew the metal in 19 of the 24 that did (RPBE in 4, and rev-vdW-DF2 in 2 if every adsorbate crowds every other), and wrongly in 3 of the 11 that didn't. It was off by 78 K (16%; +58 K) in 18 lowest reported temperatures of growth, against 47 K for guessing, and by 267 K (50%; +255 K) in 8 of decomposition, or 126 K (24%; +37 K) with graphite, against 86 K. Temperatures outside 50 to 650 °C count as those ends, and without graphite 9 of the 15 precursors didn't decompose below 650 °C. Most of the processes that grew the metal burn the ligands of Ru, Rh or Ir, and none confirms the model's growth from a chloride, or of a silicide or an aluminide.", "The model also missed our pass mark on published processes for Co, Cu, Ni, Pt, W and four nitrides, with no silicide or aluminide among them. They were listed beforehand, but the model was then changed after runs on closely related cycles, and a few weren't calculated. In rev-vdW-DF2 it grew the metal in 13 of 15 that did (7 if every adsorbate crowds every other, and 4 in RPBE), though two of those were only a Cu precursor's own decomposition. The count stayed at 13 until more of nitrogen's steps were added, which made it 14, but that came after these results had been seen, so the gain is no test. It grew the metal in just 2 of 12 more that had been set aside as poorer tests. It grew a conducting nitride in 2 of 10 that did, and only from 450 °C. Of 28 that gave an oxide, another nitride or nothing, it wrongly grew the conductor in 11 (4 with that crowding), and nothing in 14. With O₂ or O₃ as the only co-reactant, all 12 processes of Co, Cu, Ni and W really gave oxides, but it gave the metal in 7. It was off by a mean 122 K (23% of the absolute temperature; +89 K with its sign) in 11 lowest reported temperatures of growth, most of all on the nitrides, against 79 K for guessing their median. In 11 temperatures of decomposition, many only bounds and none on Cu or Ni, it was off by 264 K (51%; +264 K), or 135 K (26%; +84 K) with graphite, against 66 K. Those figures count as 650 °C the 2 that didn't grow below that, and the 7 that didn't decompose (1 with graphite).", "Against the tabulated enthalpies of 26 whole reactions of 12 precursors (halides, carbonyls and RuO₄), for each molecule of precursor, the mean absolute error was 1.57 eV (47% of the mean size) in rev-vdW-DF2, 1.59 (47%) in r²SCAN+rVV10, 1.94 (57%) in optB88-vdW and 1.76 (52%) in RPBE. Every one was too far uphill in every method, so the methods' spread doesn't show this error. VASP repeated three of them in all but RPBE, and was a further 0.05 to 0.36 eV uphill (2% to 13% of the error). In rev-vdW-DF2, 93 differences between them of over 0.3 eV (5.1 on average) were 15% off, and 95% had the right sign. So rev-vdW-DF2 missed our pass mark (0.5 eV and 15%). For 3 that burn two precursors' ligands, the mean absolute error was 5.53 eV (8.9% of the mean size) in rev-vdW-DF2, 4.46 (7.1%) in r²SCAN+rVV10, 5.67 (9.1%) in optB88-vdW and 4.88 (7.8%) in RPBE. So rev-vdW-DF2 missed our pass mark (the same).", "Against 15 barriers of small molecules on Ru, Rh, Ir and NiAl, derived from measurements (three are those of functionals that match molecular beams, one of them RPBE), the mean absolute error was 0.41 eV (46% of the mean size) in rev-vdW-DF2, 0.50 (55%) in r²SCAN+rVV10, 0.35 (39%) in optB88-vdW and 0.16 (18%) in RPBE. On average rev-vdW-DF2 put the 7 from the gas 0.56 eV (77%) too low, the 5 splittings on the surface 0.29 eV (31%) too low and the 3 recombinations 0.28 eV (22%) too high. In rev-vdW-DF2, 29 differences between them of over 0.2 eV (0.87 on average) were 58% off, and 86% had the right sign. So rev-vdW-DF2 missed our pass mark (0.2 eV and 25%, with differences under 50% off and 85% right in sign). RPBE met it. Trends between faces are barely tested. No measured case had a halogen, a precursor or a large ligand, or was on Mo or a silicide.", "Against 9 binding energies of H, O and small molecules on Ru, Rh and Ir, derived from measurements, the mean absolute error was 0.33 eV (29% of the mean size) in rev-vdW-DF2, 0.49 (43%) in r²SCAN+rVV10, 0.33 (29%) in optB88-vdW and 0.29 (25%) in RPBE. In rev-vdW-DF2, all of them were too strong. RPBE's error is mostly that of NH₃ and two alkanes, which it binds too weakly or not at all. In rev-vdW-DF2, 7 differences between them of over 0.2 eV (0.61 on average) were 25% off, and 100% had the right sign. So rev-vdW-DF2 missed our pass mark (0.2 eV and 25%, with differences under 50% off and 85% right in sign). Trends between faces are barely tested. No measured case had a halogen, a precursor or a large ligand, or was on Mo or a compound."], "this_network": {"fragments": 64, "steps": {"with a saddle": 93, "with no saddle on their lowest proposed path": 5}, "layers": 15}, "how_steps_are_given": "Each functional's list is the reaction energy and the barrier (electronic, in eV), and log10 of the rate constant per second at 200, 300 and 400 °C. All are for the bare face, and count from reactants that lie apart, so crowding changes them. A rate is the constant times each reactant's coverage, and a landing's is for one site at its dose's pressure. The bonds and the prefactor are rev-vdW-DF2's, and the prefactor goes with the electronic barrier at 300 °C. The lists of fastest steps rank only scissions, chosen transfers and desorption, and not additions or most other reverse steps, which may be faster.", "cycle": {"simulation": "rev-vdW-DF2's at 400 °C", "outcome": "no growth of Ti5Si3, with solid SiC favoured", "route": "A closed route for one unit of film, which doesn't run at any useful rate. It's pieced together from the commonest steps in any of that simulation's cycles, with a preference for taking up a co-reactant and for ordinary by-products. On balance this route takes up no H2.", "net": {"reaction": "5 Ti(CH3CH(CH3)O)4(g) + 3 SiH4(g) → Ti5Si3(s) + 20 CH3C(CH3)O(g) + 16 H2(g)", "electronic energy, and free energy at 200, 300 and 400 °C with each gas at 1 bar, in eV": {"rev-vdW-DF2": [29.32, 5.48, 1.28, -2.93], "r²SCAN+rVV10": [32.06, 8.22, 4.02, -0.19], "optB88-vdW": [30.94, 7.1, 2.9, -1.31], "RPBE": [23.74, -0.1, -4.3, -8.51]}, "agreement": "The functionals disagree on the sign at 300 °C, where they differ by up to 8.32 eV, or 266% of its mean size.", "by_other_methods": {"about": "Enthalpy at 298 K, partly from measurement. The gases and the solid's free atoms are in each method, in Gaussians, with rev-vdW-DF2's vibrations. The atoms condense by their elements' measured enthalpies of sublimation (CRC Handbook, 2000), and a compound forms from its elements in rev-vdW-DF2. It has no spin–orbit coupling, whose lowering of a heavy atom would put deposition further downhill. No rate or simulation uses it. Against the tabulated enthalpies of 12 reductions of gaseous halides and oxides by H₂, the mean absolute error was 0.46 eV (20% of the mean size) in ωB97M-V, 0.55 (23%) in ωB97M(2) and 0.35 (15%) in CCSD(T). So ωB97M-V missed our pass mark (0.5 eV and 15%). On the 26 reactions by which the slabs' methods were checked, the mean absolute error was 0.72 eV (21% of the mean size) in ωB97M-V, 0.85 (25%) in ωB97M(2) and 0.32 (9.4%) in CCSD(T). On the 3 that burn ligands, the mean absolute error was 1.68 eV (2.7% of the mean size) in ωB97M-V, 1.68 (2.7%) in ωB97M(2) and 0.32 (2.1%) in CCSD(T) (on the 1 that gave a value). No scored case had Rh or Ir.", "enthalpy_at_25_°C_eV": {"ωB97M-V": 23.36, "ωB97M(2)": 25.44}}}, "doses": [{"dose": "Ti(CH3CH(CH3)O)4", "sum": "5 Ti(CH3CH(CH3)O)4(g) + 3 Si* → Ti5Si3(s) + 20 CH3C(CH3)O(g) + 20 H*", "steps": [{"step": "Ti(CH3CH(CH3)O)4(g) → Ti(CH3CH(CH3)O)4*", "times": "5", "rev-vdW-DF2": [-3.74, 0.0, 3.7, 3.6, 3.6], "r²SCAN+rVV10": [-4.08, 0.0, 3.7, 3.6, 3.6], "optB88-vdW": [-3.95, 0.0, 3.7, 3.6, 3.6], "RPBE": [-0.95, 0.0, 3.3, 1.8, 0.7]}, {"step": "Ti(CH3CH(CH3)O)4* → Ti(CH3CH(CH3)O)3(CH3C(CH3)O)* + H*", "times": "5", "rev-vdW-DF2": [-0.53, 0.57, 8.6, 9.4, 9.9], "r²SCAN+rVV10": [-0.54, 0.69, 7.4, 8.3, 9.0], "optB88-vdW": [-0.51, 0.63, 8.0, 8.9, 9.5], "RPBE": [0.04, 1.09, 3.1, 4.8, 6.0], "bonds_at_the_saddle": "C–H 1.55 Å", "log10_prefactor": 14.4}, {"step": "Ti(CH3CH(CH3)O)3(CH3C(CH3)O)* → Ti(CH3CH(CH3)O)3* + CH3C(CH3)O*", "times": "5", "rev-vdW-DF2": [-1.63, 0.25, 11.4, 11.8, 12.1], "r²SCAN+rVV10": [-1.64, 0.32, 10.7, 11.2, 11.6], "optB88-vdW": [-1.49, 0.3, 10.9, 11.4, 11.8], "RPBE": [-1.7, 0.09, 13.0, 13.1, 13.1], "bonds_at_the_saddle": "Ti–O 2.27 Å", "log10_prefactor": 14.1}, {"step": "Ti(CH3CH(CH3)O)3* → Ti(CH3CH(CH3)O)2* + CH3CH(CH3)O*", "times": "5", "rev-vdW-DF2": [-0.69, 0.58, 7.4, 8.4, 9.1], "r²SCAN+rVV10": [-0.7, 0.66, 6.6, 7.7, 8.5], "optB88-vdW": [-0.58, 0.62, 6.9, 8.0, 8.8], "RPBE": [-0.55, 0.53, 7.9, 8.9, 9.5], "bonds_at_the_saddle": "Ti–O 3.73 Å", "log10_prefactor": 13.5}, {"step": "Ti(CH3CH(CH3)O)2* → Ti(CH3CH(CH3)O)(CH3C(CH3)O)* + H*", "times": "5", "rev-vdW-DF2": [-1.14, 0.33, 10.8, 11.1, 11.4], "r²SCAN+rVV10": [-1.26, 0.35, 10.5, 10.9, 11.2], "optB88-vdW": [-1.04, 0.39, 10.1, 10.5, 10.9], "RPBE": [-0.55, 0.63, 7.5, 8.4, 9.1], "bonds_at_the_saddle": "C–H 1.50 Å", "log10_prefactor": 14.0}, {"step": "Ti(CH3CH(CH3)O)(CH3C(CH3)O)* → Ti(CH3CH(CH3)O)* + CH3C(CH3)O*", "times": "5", "rev-vdW-DF2": [0.14, 0.5, 7.3, 8.2, 8.8], "r²SCAN+rVV10": [0.21, 0.54, 6.8, 7.8, 8.5], "optB88-vdW": [0.12, 0.52, 7.0, 8.0, 8.6], "RPBE": [-0.05, 0.52, 7.0, 8.0, 8.7], "bonds_at_the_saddle": "Ti–O 2.85 Å", "log10_prefactor": 12.6}, {"step": "Ti(CH3CH(CH3)O)* → Ti(CH3C(CH3)O)* + H*", "times": "10", "rev-vdW-DF2": [-1.04, 0.34, 10.6, 11.0, 11.3], "r²SCAN+rVV10": [-1.07, 0.41, 9.9, 10.4, 10.7], "optB88-vdW": [-0.94, 0.4, 10.0, 10.5, 10.8], "RPBE": [-0.48, 0.6, 7.8, 8.7, 9.3], "bonds_at_the_saddle": "C–H 1.50 Å", "log10_prefactor": 14.0}, {"step": "Ti(CH3C(CH3)O)* → Ti* + CH3C(CH3)O*", "times": "10", "rev-vdW-DF2": [0.06, 0.53, 6.7, 7.7, 8.4], "r²SCAN+rVV10": [0.1, 0.59, 6.0, 7.1, 7.9], "optB88-vdW": [0.02, 0.56, 6.3, 7.4, 8.1], "RPBE": [-0.08, 0.63, 5.6, 6.8, 7.6], "bonds_at_the_saddle": "Ti–O 3.75 Å", "log10_prefactor": 12.3}, {"step": "Ti* + CH3CH(CH3)O* → Ti(CH3CH(CH3)O)*", "times": "5", "rev-vdW-DF2": [0.49, 1.18, 0.1, 2.2, 3.7], "r²SCAN+rVV10": [0.48, 1.2, -0.2, 2.0, 3.5], "optB88-vdW": [0.47, 1.16, 0.2, 2.4, 3.9], "RPBE": [0.13, 0.94, 2.6, 4.3, 5.5], "bonds_at_the_saddle": "Ti–O 3.36 Å", "log10_prefactor": 12.6}, {"step": "CH3C(CH3)O* → CH3C(CH3)O(g)", "times": "20", "rev-vdW-DF2": [2.72, 2.72, -10.3, -5.3, -1.9], "r²SCAN+rVV10": [2.88, 2.88, -12.0, -6.7, -3.1], "optB88-vdW": [2.76, 2.76, -10.6, -5.6, -2.1], "RPBE": [1.5, 1.5, 2.8, 5.4, 7.3], "log10_prefactor": 18.6}, {"step": "Ti* → Ti(s)", "times": "5", "reaction_energy_eV": {"rev-vdW-DF2": 0.0, "r²SCAN+rVV10": -0.03, "optB88-vdW": -0.03, "RPBE": 0.03}}, {"step": "Ti(s) + Si* → TiSi(s)", "times": "5", "reaction_energy_eV": {"rev-vdW-DF2": -1.29, "r²SCAN+rVV10": -1.45, "optB88-vdW": -1.22, "RPBE": -1.39}}, {"step": "5/2 TiSi(s) → 1/2 Ti5Si3(s) + Si*", "times": "2", "reaction_energy_eV": {"rev-vdW-DF2": 0.51, "r²SCAN+rVV10": 0.6, "optB88-vdW": 0.47, "RPBE": 0.6}}]}, {"dose": "SiH4", "sum": "3 SiH4(g) → 3 Si* + 12 H*", "steps": [{"step": "SiH4(g) → SiH4*", "times": "3", "rev-vdW-DF2": [-2.4, 0.0, 5.2, 5.1, 5.1], "r²SCAN+rVV10": [-2.57, 0.0, 5.2, 5.1, 5.1], "optB88-vdW": [-2.27, 0.0, 5.2, 5.1, 5.1], "RPBE": [-1.66, 0.0, 5.2, 5.1, 5.1]}, {"step": "SiH4* → SiH3* + H*, with no saddle by assumption", "times": "3", "note": "Many starts of SiH4* fell apart as they relaxed on the learned potential PET-MAD, so the simulation lets it split and rejoin with no saddle, beside any path that has one. DFT didn't test that.", "reaction_energy_eV": {"rev-vdW-DF2": -1.04, "r²SCAN+rVV10": -1.08, "optB88-vdW": -1.04, "RPBE": -0.99}}, {"step": "SiH3* → SiH2* + H*", "times": "3", "rev-vdW-DF2": [-0.64, 0.56, 7.4, 8.4, 9.1], "r²SCAN+rVV10": [-0.66, 0.68, 6.1, 7.3, 8.2], "optB88-vdW": [-0.6, 0.59, 7.2, 8.2, 8.9], "RPBE": [-0.5, 0.75, 5.5, 6.8, 7.7], "bonds_at_the_saddle": "Si–H 2.02 Å", "log10_prefactor": 13.4}, {"step": "SiH2* → SiH* + H*", "times": "3", "rev-vdW-DF2": [-0.86, 0.38, 9.8, 10.5, 10.9], "r²SCAN+rVV10": [-0.9, 0.35, 10.1, 10.7, 11.1], "optB88-vdW": [-0.84, 0.41, 9.5, 10.2, 10.7], "RPBE": [-0.8, 0.33, 10.3, 10.9, 11.3], "bonds_at_the_saddle": "Si–H 2.12 Å", "log10_prefactor": 13.8}, {"step": "SiH* → Si* + H*", "times": "3", "rev-vdW-DF2": [-0.9, 0.25, 10.6, 11.0, 11.3], "r²SCAN+rVV10": [-0.99, 0.23, 10.7, 11.1, 11.4], "optB88-vdW": [-0.88, 0.27, 10.3, 10.7, 11.1], "RPBE": [-0.83, 0.26, 10.5, 10.9, 11.2], "bonds_at_the_saddle": "Si–H 2.11 Å", "log10_prefactor": 13.2}]}, {"dose": "H2", "sum": "32 H* → 16 H2(g)", "steps": [{"step": "2 H* → H2*", "times": "16", "rev-vdW-DF2": [2.3, 2.41, -12.1, -7.6, -4.4], "r²SCAN+rVV10": [2.49, 2.59, -14.1, -9.2, -5.8], "optB88-vdW": [2.28, 2.4, -12.1, -7.5, -4.4], "RPBE": [2.16, 2.29, -10.9, -6.5, -3.5], "bonds_at_the_saddle": "H–H 0.84 Å", "log10_prefactor": 13.6}, {"step": "H2* → H2(g)", "times": "16", "rev-vdW-DF2": [0.38, 0.38, 10.9, 11.4, 11.8], "r²SCAN+rVV10": [0.42, 0.42, 10.5, 11.1, 11.5], "optB88-vdW": [0.36, 0.36, 11.2, 11.7, 12.0], "RPBE": [0.17, 0.17, 13.0, 13.1, 13.1], "log10_prefactor": 14.8}]}]}, "competing_reactions": {"fastest_steps_of_each_reactant_and_ligand": {"Ti(CH3CH(CH3)O)4*": [{"step": "Ti(CH3CH(CH3)O)4* → Ti(CH3CH(CH3)O)3* + CH3CH(CH3)O*", "rev-vdW-DF2": [-1.67, 0.38, 9.2, 9.9, 10.3], "r²SCAN+rVV10": [-1.68, 0.45, 8.5, 9.3, 9.8], "optB88-vdW": [-1.54, 0.37, 9.3, 9.9, 10.4], "RPBE": [-1.23, 0.66, 6.2, 7.4, 8.2], "bonds_at_the_saddle": "Ti–O 2.50 Å", "log10_prefactor": 13.2}, {"step": "Ti(CH3CH(CH3)O)4* → Ti(CH3CH(CH3)O)3(CH3C(CH3)O)* + H*", "values": "as above"}, {"step": "Ti(CH3CH(CH3)O)4* → Ti(CH3CH(CH2)O)(CH3CH(CH3)O)3* + H*", "rev-vdW-DF2": [-1.28, 0.82, 5.7, 6.9, 7.7], "r²SCAN+rVV10": [-1.31, 0.89, 4.8, 6.2, 7.1], "optB88-vdW": [-1.2, 0.88, 4.9, 6.2, 7.2], "RPBE": [-0.53, 1.31, 0.4, 2.5, 4.0], "bonds_at_the_saddle": "C–H 1.41 Å", "log10_prefactor": 14.0}, {"step": "Ti(CH3CH(CH3)O)4* → Ti(CH3CH(CH3)O)4(g)", "rev-vdW-DF2": [3.74, 3.74, -16.3, -9.5, -4.8], "r²SCAN+rVV10": [4.08, 4.08, -20.0, -12.6, -7.4], "optB88-vdW": [3.95, 3.95, -18.6, -11.4, -6.4], "RPBE": [0.95, 0.95, 13.0, 13.1, 13.1], "log10_prefactor": 23.3}], "SiH4*": [{"step": "SiH4* → SiH3* + H*, with no saddle by assumption", "values": "as above"}, {"step": "SiH4* → SiH3* + H*", "rev-vdW-DF2": [-1.04, 0.42, 9.0, 9.7, 10.3], "r²SCAN+rVV10": [-1.08, 0.48, 8.3, 9.2, 9.8], "optB88-vdW": [-1.04, 0.43, 8.9, 9.6, 10.2], "RPBE": [-0.99, 0.48, 8.4, 9.2, 9.8], "bonds_at_the_saddle": "Si–H 2.81 Å", "log10_prefactor": 13.4}, {"step": "SiH4* → SiH4(g)", "rev-vdW-DF2": [2.4, 2.4, -8.9, -4.5, -1.4], "r²SCAN+rVV10": [2.57, 2.57, -10.7, -6.0, -2.7], "optB88-vdW": [2.27, 2.27, -7.5, -3.3, -0.4], "RPBE": [1.66, 1.66, -0.9, 2.1, 4.2], "log10_prefactor": 16.6}], "H2*": [{"step": "H2* → 2 H*", "rev-vdW-DF2": [-2.3, 0.1, 11.6, 11.7, 11.8], "r²SCAN+rVV10": [-2.49, 0.1, 11.6, 11.8, 11.9], "optB88-vdW": [-2.28, 0.12, 11.4, 11.6, 11.7], "RPBE": [-2.16, 0.12, 11.4, 11.6, 11.7], "bonds_at_the_saddle": "H–H 0.84 Å", "log10_prefactor": 12.7}, {"step": "H2* → H2(g)", "values": "as above"}], "CH3CH(CH3)O*": [{"step": "CH3CH(CH3)O* → CH3CHCH3* + O*", "rev-vdW-DF2": [-2.36, 0.7, 7.4, 8.6, 9.4], "r²SCAN+rVV10": [-2.42, 0.84, 6.0, 7.4, 8.4], "optB88-vdW": [-2.32, 0.67, 7.8, 8.9, 9.7], "RPBE": [-1.71, 0.61, 8.3, 9.4, 10.1], "bonds_at_the_saddle": "C–O 2.06 Å", "log10_prefactor": 14.7}, {"step": "CH3CH(CH3)O* → CH3CH(CH2)O* + H*", "note": "In DFT further bonds parted beyond its top.", "rev-vdW-DF2": [-0.63, 1.0, 3.1, 4.7, 5.8], "r²SCAN+rVV10": [-0.67, 1.06, 2.5, 4.2, 5.4], "optB88-vdW": [-0.56, 1.05, 2.6, 4.3, 5.5], "RPBE": [-0.36, 1.14, 1.7, 3.5, 4.8], "bonds_at_the_saddle": "C–H 1.68 Å", "log10_prefactor": 13.5}, {"step": "CH3CH(CH3)O* → CH3C(CH3)O* + H*", "rev-vdW-DF2": [-0.48, 1.05, 2.9, 4.5, 5.7], "r²SCAN+rVV10": [-0.49, 1.13, 1.9, 3.8, 5.1], "optB88-vdW": [-0.45, 1.12, 2.1, 3.9, 5.2], "RPBE": [-0.42, 1.12, 2.1, 3.9, 5.2], "bonds_at_the_saddle": "C–H 1.74 Å", "log10_prefactor": 13.7}]}, "the_precursor_alone": {"about": "One dose and purge of the precursor on the clean face at 400 °C, in rev-vdW-DF2's simulation.", "gases_given_off_less_taken_up_per_nm2": {"CH3CHCH2(g)": 4.2, "H2(g)": 4.0, "CH3C(CH3)O(g)": 3.3, "Ti(CH3CH(CH3)O)4(g)": -2.0, "CH3CH2CH3(g)": 0.059}, "left_on_each_nm2": {"O*": 4.7, "H*": 2.1, "Ti*": 1.9, "CHCC*": 0.47}, "one_of_its_routes": "Ti(CH3CH(CH3)O)4(g) → Ti* + 2 CH3C(CH3)O(g) + 2 CH3CHCH2(g) + 2 H2(g) + 2 O*", "steps": [{"step": "Ti(CH3CH(CH3)O)4(g) → Ti(CH3CH(CH3)O)4*", "values": "as above"}, {"step": "Ti(CH3CH(CH3)O)4* → Ti(CH3CH(CH3)O)3* + CH3CH(CH3)O*", "values": "as above"}, {"step": "Ti(CH3CH(CH3)O)3* → Ti(CH3CH(CH3)O)2* + CH3CH(CH3)O*", "values": "as above"}, {"step": "Ti(CH3CH(CH3)O)2* → Ti(CH3CH(CH3)O)(CH3C(CH3)O)* + H*", "values": "as above"}, {"step": "Ti(CH3CH(CH3)O)(CH3C(CH3)O)* → Ti(CH3CH(CH3)O)* + CH3C(CH3)O*", "values": "as above"}, {"step": "Ti(CH3CH(CH3)O)* → Ti(CH3C(CH3)O)* + H*", "values": "as above"}, {"step": "Ti(CH3C(CH3)O)* → Ti* + CH3C(CH3)O*", "values": "as above"}, {"step": "CH3CH(CH3)O* → CH3CHCH3* + O*", "times": "2", "values": "as above"}, {"step": "CH3C(CH3)O* → CH3C(CH3)O(g)", "times": "2", "values": "as above"}, {"step": "CH3CHCH3* → CH3CHCH2* + H*", "times": "2", "rev-vdW-DF2": [-0.8, 0.82, 5.5, 6.8, 7.7], "r²SCAN+rVV10": [-0.83, 0.87, 5.0, 6.4, 7.3], "optB88-vdW": [-0.83, 0.86, 5.1, 6.4, 7.4], "RPBE": [-0.82, 0.89, 4.7, 6.1, 7.1], "bonds_at_the_saddle": "C–H 1.73 Å", "log10_prefactor": 14.0}, {"step": "CH3CHCH2* → CH3CHCH2(g)", "times": "2", "rev-vdW-DF2": [1.87, 1.87, -2.1, 1.3, 3.7], "r²SCAN+rVV10": [2.01, 2.01, -3.6, 0.1, 2.6], "optB88-vdW": [1.81, 1.81, -1.5, 1.8, 4.1], "RPBE": [0.86, 0.86, 8.6, 10.1, 11.2], "log10_prefactor": 17.7}, {"step": "2 H* → H2*", "times": "2", "values": "as above"}, {"step": "H2* → H2(g)", "times": "2", "values": "as above"}]}, "by_thermodynamics": {"about": "Each reactant's most favourable overall reaction by itself or with the film, whatever its rate, among the calculated solids and this network's gases, by rev-vdW-DF2's free energy at 300 °C.", "Ti(CH3CH(CH3)O)4": {"reaction": "116/5 Ti5Si3(s) + Ti(CH3CH(CH3)O)4(g) → 87/5 Ti5Si4(s) + 14 TiH2(s) + 12 TiC(s) + 4 TiO(s)", "electronic energy, and free energy at 200, 300 and 400 °C with each gas at 1 bar, in eV": {"rev-vdW-DF2": [-30.49, -29.0, -28.2, -27.38], "r²SCAN+rVV10": [-31.52, -30.03, -29.23, -28.42], "optB88-vdW": [-32.21, -30.71, -29.92, -29.1], "RPBE": [-17.06, -15.57, -14.77, -13.95]}, "agreement": "The functionals agree on the sign at 300 °C, where they differ by up to 15.15 eV, or 59% of its mean size."}, "SiH4": {"reaction": "13/5 Ti5Si3(s) + SiH4(g) → 11/5 Ti5Si4(s) + 2 TiH2(s)", "electronic energy, and free energy at 200, 300 and 400 °C with each gas at 1 bar, in eV": {"rev-vdW-DF2": [-3.05, -1.99, -1.78, -1.58], "r²SCAN+rVV10": [-3.14, -2.07, -1.87, -1.66], "optB88-vdW": [-3.02, -1.95, -1.75, -1.54], "RPBE": [-1.92, -0.85, -0.65, -0.44]}, "agreement": "The functionals agree on the sign at 300 °C, where they differ by up to 1.22 eV, or 81% of its mean size."}, "H2": "none"}, "decomposition_in_the_gas": {"method": "Single points in Gaussian bases in our DFT code, on PBE0-D3(BJ) structures, for the single steps that a search with the learned potential OrbMol-v2 found likeliest. Saddles have transition-state theory's rates, and bonds that break without one a ceiling, from rejoining at every collision. The rates are for 10 Pa of the vapour in 100 Pa of N2, and are forward ones alone, so less is lost where the products rejoin. Surfaces, chains and routes of several steps aren't counted, and can be far faster. Against 5 measured rates of silanes' and aluminium alkyls' eliminations at high pressure, the rates were off by a mean factor of 18.1 in ωB97M-V, 19.8 in PBE0-D3(BJ) and 86.0 in r²SCAN-D4. As free-energy barriers, in ωB97M-V, 8 differences between them of over 0.2 eV (0.68 on average) were 29% off, and 100% had the right sign. So ωB97M-V missed our pass mark (tenfold, with differences under 50% off and 85% right in sign). No transition metal's rate was checked, nor the slowing at low pressure. These rates aren't in the simulation.", "Ti(CH3CH(CH3)O)4": {"fastest_at_400_°C": "Ti(CH3CH(CH3)O)4 → TiH(CH3CH(CH3)O)3 + CH3C(CH3)O", "log10 of the calculated channels' forward rate per second at 200, 300 and 400 °C": {"ωB97M-V": [-7.2, -3.5, -0.9], "PBE0-D3(BJ)": [-8.4, -4.5, -1.8], "r²SCAN-D4": [-7.6, -3.8, -1.2], "ωB97M(2)": [-7.8, -4.0, -1.3]}}, "SiH4": {"fastest_at_400_°C": "SiH4 → SiH2 + H2", "doubts": ["This molecule is one of the check's. At 837 °C and high pressure, ωB97M-V's rate for single molecules is 7.4 times too slow."], "log10 of the calculated channels' forward rate per second at 200, 300 and 400 °C": {"ωB97M-V": [-13.9, -9.4, -6.3], "PBE0-D3(BJ)": [-14.8, -10.2, -6.9], "r²SCAN-D4": [-15.2, -10.5, -7.2], "ωB97M(2)": [-14.9, -10.2, -7.0], "CCSD(T)": [-14.4, -9.8, -6.7]}}, "H2": {"fastest_at_400_°C": "H2 → 2 H", "log10 of a ceiling on the calculated channels' forward rate per second at 200, 300 and 400 °C": {"ωB97M-V": [-39.8, -31.6, -25.8], "PBE0-D3(BJ)": [-38.0, -30.1, -24.5], "r²SCAN-D4": [-39.4, -31.3, -25.6], "ωB97M(2)": [-39.8, -31.6, -25.8], "CCSD(T)": [-40.2, -31.9, -26.1]}}}}, "simulated_growth": {"about": "Simulated every 25 °C. Growth is the metal's atoms a nm² in the last cycle, and counts from 0.15. It's unlimited, as in chemical vapour deposition, if it's over 30 or if a dose of the precursor by itself still deposits over a quarter as much after 200 to 1,900 s of it, on the shared steps, which lack any traps or routes that this cycle's add. That deposit may then still be changing, by tenfold or more. What one reactant deposits otherwise is named at about that share, and etching is a net loss of the metal. Such rates assume an endless supply of gas. Self-limited growth needn't be saturated, since the cycle may clear the residues that stop a reactant by itself. A window is where growth is self-limited, the metal's share of the deposit is within 9 at.% of the film's, the precursor doesn't go on depositing with its residues, and no foreign solid is named. One is named only if it's favoured at the end of every dose (in unlimited growth, of the precursor's), among the elements and the incomplete set of compounds, nearly all binary, that were calculated. The face also has to hold over one atom a nm² of each of its foreign elements, even if only in whole ligands, so a solid may be favoured within a window too. Of several, the one that gains most for each of its atoms is named, though another may be more stable. All four functionals put every checked deposition from a halide, a carbonyl or RuO4 too far uphill, by about half of its enthalpy's mean size, so a lack of growth, or etching, may be false even where they agree.", "doubt": "The precursor's carbon has no sink in the model's main runs, so any that stays shuts the face, and limits the growth by assumption. A lack of deposition by the precursor alone, or a window's upper end, is therefore no sign that it's stable. In the other limit, if its carbon can also become graphite with no barrier, which may be too easy, the precursor alone still stops up to 650 °C in rev-vdW-DF2. Other residues, or fragments that don't reach bare C, can still shut the face, so that is no sign of stability either.", "rev-vdW-DF2": {"outcomes": {"50 to 150 °C": "no growth of Ti5Si3, with solid TiO favoured", "175 to 200 °C": "no growth of Ti5Si3", "225 to 375 °C": "no growth of Ti5Si3, with solid SiO2 favoured", "400 to 650 °C": "no growth of Ti5Si3, with solid SiC favoured"}, "°C": [100, 150, 200, 250, 300, 350, 400], "Ti in a cycle": [0, 0.0069, 0, 0, 0, 0, 0], "Si in a cycle": [0, 0.011, 0, 0, 0, 0, 0], "Ti from the precursor alone, with no sink for its carbon": [0, 0, 0, 0, 0, 0, 0], "Ti from the precursor alone, if its residues can form solids, and its carbon graphite, with no barrier": [0, 0, 0.013, 0, 0.016, 0.025, 0.014], "C left in broken ligands by its first dose": [6.3, 4.7, 4.3, 1.5, 1.4, 1.4, 1.4], "at_400_°C_where_the_cycles_give_no_growth": {"left_on_each_nm2": {"Si*": 17, "O*": 5.4, "H*": 2.1, "CHCC*": 0.46}, "most_limiting_step": "The face is still slowly filling with O, of which the doses remove less than they bring."}}, "r²SCAN+rVV10": {"outcomes": {"50 to 200 °C": "no growth of Ti5Si3, with solid Ti2O3 favoured", "225 to 425 °C": "no growth of Ti5Si3, with solid SiO2 favoured", "450 to 650 °C": "no growth of Ti5Si3, with solid SiC favoured"}, "°C": [100, 150, 200, 250, 300, 350, 400], "Ti in a cycle": [0, 0, 0, 0, 0, 0, 0], "Si in a cycle": [0, 0, 0.023, 0, 0, 0, 0], "Ti from the precursor alone, with no sink for its carbon": [0, 0, 0, 0, 0, 0, 0], "Ti from the precursor alone, if its residues can form solids, and its carbon graphite, with no barrier": [0, 0, 0, 0.027, 0.0097, 0.022, 0.029], "still_changing_in_the_last_cycle": "225 °C", "C left in broken ligands by its first dose": [5.6, 4.7, 4.7, 1.5, 1.4, 1.4], "at_400_°C_where_the_cycles_give_no_growth": {"left_on_each_nm2": {"Si*": 17, "O*": 5.8, "H*": 2.2, "CHCC*": 0.26}, "most_limiting_step": "The face is still slowly filling with O, of which the doses remove less than they bring."}}, "optB88-vdW": {"outcomes": {"50 to 150 °C": "no growth of Ti5Si3, with solid TiO favoured", "175 °C": "no growth of Ti5Si3", "200 to 300 °C": "no growth of Ti5Si3, with solid SiO2 favoured", "325 to 650 °C": "no growth of Ti5Si3, with solid SiC favoured"}, "°C": [100, 150, 200, 250, 300, 350, 400], "Ti in a cycle": [0, 0, 0, 0, 0, 0, 0], "Si in a cycle": [0, 0.013, 0.059, 0, 0, 0, 0], "Ti from the precursor alone, with no sink for its carbon": [0, 0, 0, 0, 0, 0, 0], "Ti from the precursor alone, if its residues can form solids, and its carbon graphite, with no barrier": [0, 0, 0.025, 0, 0.023, 0.015, 0.023], "still_changing_in_the_last_cycle": "175 to 200 °C", "C left in broken ligands by its first dose": [5.5, 4.5, 3.8, 1.3, 1.4, 1.4, 1.3], "at_400_°C_where_the_cycles_give_no_growth": {"left_on_each_nm2": {"Si*": 17, "O*": 5.8, "H*": 2.1, "CHCC*": 0.44}, "most_limiting_step": "The face is still slowly filling with O, of which the doses remove less than they bring."}}, "RPBE": {"outcomes": {"50 to 650 °C": "no growth of Ti5Si3"}, "°C": [100, 150, 200, 250, 300, 350, 400], "Ti in a cycle": [0, 0, 0, 0, 0, 0, 0], "Si in a cycle": [0, 0, 0.076, 0, 0, 0, 0], "Ti from the precursor alone, with no sink for its carbon": [0, 0, 0, 0, 0, 0, 0], "Ti from the precursor alone, if its residues can form solids, and its carbon graphite, with no barrier": [0, 0, 0, 0, 0, 0, 0], "still_changing_in_the_last_cycle": "175 to 200 and 250 °C", "C left in broken ligands by its first dose": [0.27, 0, 0, 0, 0, 0, 0], "at_400_°C_where_the_cycles_give_no_growth": {"left_on_each_nm2": {"Si*": 17, "H*": 2.1, "O*": 0.31}}}, "rev-vdW-DF2, if every adsorbate crowds every other": {"50 °C": "no growth of Ti5Si3, with solid TiH2 favoured", "75 to 275 °C": "no growth of Ti5Si3, with solid TiO favoured", "300 °C": "no growth of Ti5Si3", "325 to 650 °C": "no growth of Ti5Si3, with solid SiO2 favoured"}}, "one_simulated_cycle": {"about": "Cycle 100 of rev-vdW-DF2's simulation at 400 °C, on each nm². Only the largest amounts are given.", "doses": [{"dose": "Ti(CH3CH(CH3)O)4", "gases_given_off_less_taken_up": {"H2(g)": 0.0077}, "left_after_its_purge": {"Si*": 17, "O*": 5.4, "H*": 2.1, "CHCC*": 0.46}, "change_in_solids": {}}, {"dose": "SiH4", "gases_given_off_less_taken_up": {"H2(g)": 0.0069}, "left_after_its_purge": {"Si*": 17, "O*": 5.4, "H*": 2.1, "CHCC*": 0.46}, "change_in_solids": {}}, {"dose": "H2", "gases_given_off_less_taken_up": {"H2(g)": -0.0093}, "left_after_its_purge": {"Si*": 17, "O*": 5.4, "H*": 2.1, "CHCC*": 0.46}, "change_in_solids": {}}]}, "simulated_window_up_to_400_°C": {"rev-vdW-DF2": "none", "r²SCAN+rVV10": "none", "optB88-vdW": "none", "RPBE": "none", "agreement": "No functional has one.", "rev-vdW-DF2, if every adsorbate crowds every other": "none"}}